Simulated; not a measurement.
{"subject": "Segregation of B in place of Si to the coincidence interface of Si-terminated CoSi2(111) with N-terminated wurtzite AlN(000-1)", "series": ["Guests in place of Si at the coincidence interface of Si-terminated CoSi2(111) with N-terminated wurtzite AlN(000-1), in which the guest changes", "B in place of Si at the interfaces of CoSi2 (fluorite), in which the other material or the faces that meet changes"], "method": "Plane-wave PAW r²SCAN, at a cutoff of 510 eV, with no spin–orbit coupling, zero-point energy or entropy. The periodic cell has 212 sites and one guest for every 1.10 nm² of the interface, 11.3 Å from its images. Its size is fixed, and its second interface, whose atoms are held, is 12.4 Å away across the CoSi2. The learned potential PET-MAD proposed forms at the interface from 94 starts. r²SCAN relaxed 7 of those forms, mostly the likeliest to be lowest. The perfect crystal, in a cell of 96 sites, was searched likewise. Throughout, the perfect crystal included, the guest replaces one Si atom. It may prefer another sort of site, which isn't compared here. A guest beside a vacancy wasn't tried, and a large one may lie lower there. Nor was it tried on the sites of the AlN or inside that, where it may lie lower. Relaxations ran to 0.015 eV/Å, looser than the program's default, on 4 k-points with a Gaussian smearing of 0.25 eV. Each energy is a single point on 25 k-points, at a smearing of 0.15 eV, with a search for lower electronic states, extrapolated to no smearing. In those the program solves a few k-points and interpolates to the rest, which isn't its default, and the search's trials take a coarser mesh. The other cells' meshes are about as dense. The other methods are such single points on r²SCAN's lowest structures, scaled to their own volume of CoSi2: PBEsol (480 eV, lengths × 0.9993) and RPBE (480 eV, lengths × 1.0144). Neighbours are an element's atoms up to 1.25 times as far as its nearest. A segregation energy is a form's energy less that of the guest's lowest form in the perfect crystal, so a negative one means that the interface binds it. Whether the guest would dissolve or precipitate isn't tested.", "known_errors": "In our tests on 6 cases at interfaces, twice the area moved the lowest segregation energy by 0.04 eV on average (8% of the mean size, and at most 0.11 eV), and the change in the work of separation by 0.07 eV on average (8% of the mean size, and at most 0.18 eV). Harder searches on other potentials found a form over 0.05 eV lower, in the bulk or at the interface, in none of 20 random cases, and on the faces in 4 of 20. None of those tests had a compound wire or SiO2. ", "lab_check": "Too few measurements could be compared to pass or fail our segregation energies at interfaces. Against the only one, a loosely measured enthalpy at Al's interface with Al₂O₃, r²SCAN bound the guest too weakly, by 57% of the measured size.", "clean_interface": {"method": "r²SCAN", "surface_cells_of_wire_and_partner": [9, 13], "angle_between_their_shortest_lattice_vectors_deg": 13.9, "wire_strain_percent": 0, "partner_principal_strains_percent": [0.7, 0.7], "wire_thickness_A": 12.4, "partner_thickness_A": 10.2, "wire_atoms_in_a_full_layer": 27, "wire_atoms_added_at_the_interface": 0, "wires_outer_layers": [{"atoms": 27, "spacing_from_the_partners_first_layer_A": 2.49}], "pairs_across_the_interface": {"Co-Al": {"shortest_A": 2.85, "within_2.96_A": {"pairs_per_nm2": 0.9, "mean_A": 2.85}}, "Co-N": {"shortest_A": 2.1, "within_2.36_A": {"pairs_per_nm2": 2.7, "mean_A": 2.16}}, "Si-Al": {"shortest_A": 2.71, "within_2.78_A": {"pairs_per_nm2": 5.4, "mean_A": 2.74}}, "Si-N": {"shortest_A": 1.81, "within_2.18_A": {"pairs_per_nm2": 9.1, "mean_A": 1.85}}}, "a_layer_of_the_wire": "It has 3 planes, over which its values are means. The outermost plane is 1.77 Å from the partner's first layer.", "work_of_separation_J_m2": 3.28, "work_of_adhesion_against_a_perfect_face_J_m2": 3.28, "work_of_parting_one_layer_within_the_wire_J_m2": 2.78, "found_by": "learned potentials' searches over translations and the number of the wire's formula units, with the lowest forms relaxed in r²SCAN. The orientation and termination were chosen, and the interface was kept sharp."}, "in_the_perfect_crystal": [{"form": "in place of Si", "r²SCAN": {"site_without_the_guest": {"neighbours": "4 Co at a mean 2.30 Å and 6 Si at a mean 2.66 Å", "Voronoi_volume_A3": 13.5}, "guest_off_that_site_A": 0.49, "guest_to_neighbours_A": {"Co": [1.98, 2.11, 2.11, 2.12], "Si": [2.33, 2.33, 2.33]}, "guest_Voronoi_volume_A3": 10.9, "largest_move_of_the_host_A": 0.44, "guest_Bader_charge_e": -0.28}}], "at_the_interface": [{"form": "in place of Si, 0.5 Å from the plane", "such_places_per_nm2": 0.91, "r²SCAN": {"site_without_the_guest": {"neighbours": "1 N at a mean 1.84 Å, 3 Co at a mean 2.33 Å and 2 Si at a mean 2.42 Å", "Voronoi_volume_A3": 12.0}, "guest_off_that_site_A": 1.03, "guest_to_neighbours_A": {"N": [1.42], "Co": [1.81]}, "guest_Voronoi_volume_A3": 11.9, "largest_move_of_the_host_A": 0.59, "guest_Bader_charge_e": 0.53, "segregation_energy_eV": -1.69}}, {"form": "in place of Si, 0.5 Å from the plane", "such_places_per_nm2": 0.91, "r²SCAN": {"site_without_the_guest": {"neighbours": "1 N at a mean 1.88 Å, 3 Co at a mean 2.43 Å and 2 Si at a mean 2.51 Å", "Voronoi_volume_A3": 13.2}, "guest_off_that_site_A": 0.97, "guest_to_neighbours_A": {"N": [1.42], "Co": [1.82]}, "guest_Voronoi_volume_A3": 12.4, "largest_move_of_the_host_A": 0.35, "guest_Bader_charge_e": 0.76, "segregation_energy_eV": -1.19}}, {"form": "in place of Si, 0.7 Å from the plane (the tightest site)", "such_places_per_nm2": 0.91, "r²SCAN": {"site_without_the_guest": {"neighbours": "1 N at a mean 1.81 Å, 3 Co at a mean 2.27 Å and 3 Si at a mean 2.49 Å", "Voronoi_volume_A3": 11.2}, "guest_to_neighbours_A": {"N": [1.56], "Co": [2.12, 2.19, 2.36]}, "guest_Voronoi_volume_A3": 9.7, "largest_move_of_the_host_A": 0.2, "guest_Bader_charge_e": 0.33, "segregation_energy_eV": -1.18}}, {"form": "in place of Si, 2.4 Å from the plane", "such_places_per_nm2": 0.91, "r²SCAN": {"site_without_the_guest": {"neighbours": "4 Co at a mean 2.34 Å and 6 Si at a mean 2.62 Å", "Voronoi_volume_A3": 13.1}, "guest_off_that_site_A": 0.55, "guest_to_neighbours_A": {"Si": [2.07, 2.14, 2.23], "Co": [2.1, 2.11, 2.18, 2.21]}, "guest_Voronoi_volume_A3": 10.3, "largest_move_of_the_host_A": 0.54, "guest_Bader_charge_e": -0.72, "segregation_energy_eV": -1.09}}, {"form": "in place of Si, 0.8 Å from the plane", "such_places_per_nm2": 0.91, "r²SCAN": {"site_without_the_guest": {"neighbours": "1 N at a mean 1.83 Å, 3 Co at a mean 2.38 Å and 3 Si at a mean 2.53 Å", "Voronoi_volume_A3": 12.5}, "guest_off_that_site_A": 0.35, "guest_to_neighbours_A": {"N": [1.55], "Si": [2.12, 2.22]}, "guest_Voronoi_volume_A3": 10.9, "largest_move_of_the_host_A": 0.21, "guest_Bader_charge_e": 0.19, "segregation_energy_eV": -1.06}}, {"form": "in place of Si, 2.4 Å from the plane", "such_places_per_nm2": 0.91, "r²SCAN": {"site_without_the_guest": {"neighbours": "4 Co at a mean 2.37 Å and 5 Si at a mean 2.57 Å", "Voronoi_volume_A3": 13.3}, "guest_off_that_site_A": 0.48, "guest_to_neighbours_A": {"Co": [2.04, 2.16, 2.18, 2.29], "Si": [2.09, 2.19, 2.23]}, "guest_Voronoi_volume_A3": 10.5, "largest_move_of_the_host_A": 0.49, "guest_Bader_charge_e": -0.62, "segregation_energy_eV": -0.86}}, {"form": "in place of Si, 3.5 Å from the plane (the roomiest site)", "such_places_per_nm2": 0.91, "r²SCAN": {"site_without_the_guest": {"neighbours": "4 Co at a mean 2.38 Å and 5 Si at a mean 2.75 Å", "Voronoi_volume_A3": 15.5}, "guest_off_that_site_A": 0.5, "guest_to_neighbours_A": {"Co": [2.11, 2.11, 2.16, 2.31], "Si": [2.21, 2.29]}, "guest_Voronoi_volume_A3": 12.3, "largest_move_of_the_host_A": 0.64, "guest_Bader_charge_e": -0.38, "segregation_energy_eV": 0.09}}], "lowest_form": {"segregation_energy_eV": {"r²SCAN": -1.69, "PBEsol": -1.4, "RPBE": -1.52}, "agreement": "The methods agree on the sign. In r²SCAN, PBEsol and RPBE the interface binds the guest. They span 0.29 eV, or 17% of the largest."}, "cohesion": {"method": "The cell is parted between its two materials by 13 Å of vacuum, with a dipole correction, and relaxed. The change in the work of separation is the guest's energy on the faces less that in its lowest form at the interface (Rice and Wang's measure), so a positive one strengthens it and a negative one embrittles it. This is ideal brittle parting, with no plasticity, and it matters only as far as the guest gathers there. r²SCAN relaxed 12 of the potential's forms on the faces. The two materials stay joined at the cell's second interface.", "lab_check": "This sort missed its lab check, of the sign of a guest's effect on adhesion. With the guest in the lowest form that counted on either face, r²SCAN (in some cases r²SCAN+rVV10) had the right sign in 12 of 13 cases where it lowers a measured adhesion, and in 6 of 11 where it raises one (3 of 11 before we found values on oxides' faces unsound, and stopped counting them). With the guest kept on the wire's face those were 9 of 13 and 9 of 11. Most of the measurements are loose, and a bare face can be far more reactive than a real one.", "doubts": ["Some of these results are doubtful; see the notes after them."], "with_the_guest_on_the_face_of_the_wire": {"form": "in place of Si, 3.6 Å beneath the outermost plane of the face of CoSi2", "r²SCAN": {"site_without_the_guest": {"neighbours": "4 Co at a mean 2.30 Å and 6 Si at a mean 2.66 Å", "Voronoi_volume_A3": 13.5}, "guest_off_that_site_A": 0.7, "guest_to_neighbours_A": {"Co": [1.99, 2.02, 2.02, 2.02], "Si": [2.35, 2.35, 2.36]}, "guest_Voronoi_volume_A3": 10.1, "largest_move_of_the_host_A": 1.0, "guest_Bader_charge_e": -0.25, "change_in_work_function_eV": -0.11, "segregation_energy_eV": -0.82}, "change_in_work_of_separation_eV_per_guest": {"r²SCAN": 0.86, "PBEsol": 0.69, "RPBE": 0.88}}, "with_the_guest_on_the_face_of_the_other_material": {"form": "0.3 Å beyond the outermost plane of the face of AlN, with one Si site left empty on the other face", "r²SCAN": {"site_without_the_guest": {"neighbours": "3 Co at a mean 2.27 Å and 3 Si at a mean 2.61 Å"}, "guest_to_neighbours_A": {"N": [1.51, 1.51, 1.52]}, "largest_move_of_the_host_A": 0.37, "guest_Bader_charge_e": 2.17, "change_in_work_function_eV": -0.08}}, "notes_on_the_results": {"doubts": ["In r²SCAN, PBEsol and RPBE, on the faces, the cell without the guest is magnetic, and the guest can change its moments.", "The clean CoSi2 parts more easily within itself, so this isn't where the joint would break, and its own atoms may also gain by staying on the other face."]}}, "structure": {"about": "The lowest form at the interface, relaxed in r²SCAN, in Å, from the guest outwards. The interface is normal to z.", "cell": [[11.276, 0.0, 0.0], [-5.638, 9.765, 0.0], [-1.147, 0.171, 22.609]], "atoms": "B 0.00 0.00 0.00; N 0.11 -0.11 1.41; Co -0.70 1.05 -1.30; Si -0.06 -1.25 -1.69; Al 1.43 1.22 1.89; Al -1.59 0.44 2.13; Si -2.66 -0.40 -0.28; Al 0.56 -1.90 1.93; Si 0.20 2.97 -0.49; Si 1.82 1.74 -1.70; Si -2.41 1.95 -0.19; N -2.83 -0.80 1.49; N 0.74 2.95 1.30; Co 2.02 -2.53 -0.73; Si -0.36 -3.34 -0.51; N -2.12 2.13 1.58; Co -2.17 -2.24 -1.39; N 3.11 0.69 1.34; N 2.23 -2.35 1.36; N -0.70 -3.19 1.30; Si -0.08 1.23 -3.47; Co 3.75 0.86 -0.79; Al -2.47 -2.62 1.85; Al 3.47 -1.04 1.91; Co -0.11 -0.95 -4.02; Al -0.91 3.51 1.99; Si 3.56 -1.20 -1.89; N 1.37 1.19 3.81; Si 1.75 -2.10 -3.26; N 0.50 -1.84 3.83; N -1.63 0.41 3.97; Co -1.89 3.71 -1.40; Al 0.11 -0.09 4.46; Si -2.07 -2.03 -3.61; Co 1.87 3.99 -1.57; Co -4.57 0.94 -0.43; Si -4.14 -1.22 -1.92; Co -2.05 2.24 -3.88; Co 1.81 2.32 -3.97; Si 3.72 3.33 -0.49; Si 3.66 1.11 -3.24; Al 2.15 4.19 1.81; Al -4.63 -0.30 2.05; Al -3.85 2.59 2.15; Si 1.87 -4.39 -1.96; Al 4.43 1.84 1.93; Si -3.95 1.20 -3.12; Al 2.58 -4.07 1.96; N -2.51 -2.62 3.78; Si -2.05 -4.38 -2.07; N -0.82 3.46 3.88; Si 1.72 0.17 -4.97; Si -2.02 0.15 -4.90; N 3.54 -1.08 3.84; Al 0.93 2.94 4.42; Si 5.32 -0.87 -0.28; Al -2.94 -0.88 4.48; Al -2.09 2.18 4.52; Al -0.79 -3.13 4.39; Si -4.09 3.58 -0.37; Al 3.11 0.68 4.42; Al 2.25 -2.33 4.41; N -5.08 1.39 1.56; Co 3.53 -0.93 -4.17; Si 3.92 -4.04 -0.42; N 5.28 -1.45 1.42; Co -3.94 -0.85 -4.14; Si -0.12 -3.05 -5.04; Si -0.16 3.37 -4.89; N 2.22 4.17 3.75; Si -2.05 4.46 -3.54; N -4.66 -0.36 3.93; Si 1.75 4.56 -3.71; N -3.83 2.66 4.00; N -4.22 4.25 1.36; Co 1.75 -4.17 -4.21; N 2.64 -4.11 3.86; Co 5.41 -2.67 -1.54; N 0.09 -0.09 6.33; Co -2.05 -4.13 -4.37; N 4.31 -4.46 1.35; Si -5.88 2.12 -1.72; Si -0.16 -0.92 -6.43; Al 5.67 -3.25 1.89; Si 5.42 -1.96 -3.64; Si 3.57 -3.07 -5.06; Al -5.14 1.40 4.50; Si 3.62 3.38 -4.97; Si 1.72 2.31 -6.41; N 0.94 2.92 6.33; Si -2.06 2.30 -6.32; N -0.78 -3.12 6.28; N -2.95 -0.87 6.37; N -2.08 2.16 6.40; Al 5.27 -1.58 4.45; N 3.11 0.68 6.33; N 2.27 -2.33 6.30; Si -3.90 3.34 -4.89; Al 0.52 -1.85 6.84; Al -1.65 0.39 6.94; Al 1.38 1.16 6.92; Si 5.44 0.22 -4.92; Co -5.78 4.37 -1.51; Co -5.79 2.36 -3.97; Si 3.57 -0.92 -6.47; Co -2.04 0.16 -7.19; Co 1.69 0.16 -7.30; Al -4.28 4.41 4.49; N 5.71 -3.32 3.80; Si -3.94 -0.90 -6.46; Si 5.56 -4.84 -2.00; Al 4.40 -4.56 4.45; Al -0.79 3.43 6.94; Al -2.49 -2.62 6.92; Al 3.55 -1.07 6.92; Al -5.99 4.79 1.87; Co -0.19 3.39 -7.15; Si 1.71 -4.18 -6.51; Co -0.15 -3.07 -7.35; Co 5.44 -4.14 -4.17; Si -2.04 -4.17 -6.61; N -6.86 1.91 3.86; Si -0.19 1.26 -8.02; Si 7.35 -3.64 -0.62; Si -5.82 4.60 -3.70; N -5.12 1.41 6.40; N -7.39 3.60 1.31; Al 2.26 4.16 6.92; Al -3.83 2.66 6.99; N 7.40 -3.77 1.24; N 5.28 -1.58 6.35; Al -4.68 -0.34 6.98; Al 2.68 -4.07 6.93; Si 1.71 -1.99 -8.07; Si -2.06 -1.98 -8.05; N -5.99 4.88 3.78; Co 3.56 -3.08 -7.35; Co 3.60 3.38 -7.23; N -4.25 4.42 6.37; Co -3.93 3.38 -7.18; Si 3.58 1.23 -8.04; N 0.53 -1.85 8.69; Si -5.81 2.32 -6.39; N 4.42 -4.57 6.35; N 1.34 1.14 8.82; Si -3.93 1.24 -8.00; N -1.66 0.37 8.84; Co 5.45 0.17 -7.21; Si 1.69 4.48 -7.95; Al -7.31 3.65 4.40; Si 7.32 -3.03 -5.02; Si -2.06 4.48 -7.99; Al 0.08 -0.17 9.40; Si 5.44 -4.16 -6.50; Al 7.44 -3.84 4.39; N -0.80 3.44 8.84; N -2.45 -2.64 8.82; N 3.54 -1.05 8.83; Al 5.74 -3.32 6.93; Si -2.07 0.20 -9.48; Si 1.71 0.15 -9.60; Al 0.94 2.91 9.38; Si 5.46 -1.99 -8.04; Al -2.03 2.12 9.48; Al -0.69 -3.08 9.41; Al 2.21 -2.28 9.41; Al -6.86 1.92 6.97; Al -2.95 -0.93 9.50; N 2.27 4.14 8.82; Al 3.07 0.72 9.50; N -3.80 2.67 8.90; N -4.67 -0.35 8.89; Si -0.22 3.42 -9.45; N 2.70 -4.03 8.83; Si -0.18 -3.07 -9.62; N -7.29 3.67 6.32; Al -5.98 4.91 6.93; Co -0.20 1.27 -10.37; N 7.46 -3.85 6.31; Si 3.57 3.38 -9.49; Si 3.55 -3.10 -9.61; Co 7.33 -3.07 -7.27; Co -2.07 -1.92 -10.42; Si -3.98 3.39 -9.44; Al -3.78 -3.86 9.39; Si -5.81 4.48 -8.01; Al 5.24 -1.60 9.47; Si 5.47 0.15 -9.48; Si -0.21 -0.88 -10.93; Al -5.11 1.42 9.61; N 5.77 -3.32 8.83; Co 3.64 1.20 -10.42; Co 1.69 -2.01 -10.81; Co -3.95 1.24 -10.38; Si 1.71 2.34 -10.82; Si -2.08 2.31 -10.83; Co 1.68 4.49 -10.21; Al -4.17 4.45 9.50; Al 4.44 -4.56 9.39; N -6.85 1.92 8.88; Co -2.14 4.45 -10.35; Si 3.61 -0.92 -10.93; Si -3.96 -0.90 -10.86; N -5.94 4.92 8.83; Si -2.10 -4.17 -10.81; Si 1.68 -4.23 -10.92; Co 5.46 -2.01 -10.39; Si 7.34 -3.07 -9.52; Al -7.26 3.72 9.48; Si -5.80 2.33 -10.85; Co -5.84 4.48 -10.36; Si 5.44 -4.22 -10.81"}, "run_times": ["relaxations with the learned potential PET-MAD, which propose the guest's sites, 3 runs (96 to 212 atoms): 112 to 778 s each on 16 vCPUs (AMD EPYC, Intel Xeon).", "r²SCAN relaxation, 16 runs (96 to 212 atoms): 70 to 1,074 s each on 8 vCPUs (AMD EPYC, Intel Xeon).", "r²SCAN single point, with a search for lower electronic states, in the DFT code, 2 runs (96 atoms): 477 to 2,206 s each on 8 vCPUs (AMD EPYC, Intel Xeon).", "PBEsol stresses of the perfect crystal, for its lattice, in the DFT code (3 atoms): 6 s on 16 vCPUs (AMD EPYC).", "PBEsol single point, with a search for lower electronic states, in the DFT code, 2 runs (96 atoms): 217 to 275 s each on 8 vCPUs (AMD EPYC).", "RPBE stresses of the perfect crystal, for its lattice, in the DFT code (3 atoms): 6 s on 16 vCPUs (AMD EPYC).", "RPBE single point, with a search for lower electronic states, in the DFT code, 2 runs (96 atoms): 196 to 225 s each on 8 vCPUs (AMD EPYC).", "r²SCAN single point, with a search for lower electronic states, in the DFT code, 3 runs (212 atoms): 1,184 to 1,725 s each on 16 vCPUs (AMD EPYC, AMD EPYC 9755).", "r²SCAN single point, with a search for lower electronic states, in the DFT code, in which at least one calculation stopped for want of memory, 5 runs (212 atoms): 1,368 to 3,105 s each on 16 vCPUs (AMD EPYC 9755, Intel Xeon).", "r²SCAN single point, with a search for lower electronic states, in the DFT code, 5 runs (212 atoms): 967 to 1,667 s each on 32 vCPUs (AMD EPYC, Intel Xeon).", "PBEsol single point, with a search for lower electronic states, in the DFT code, 3 runs (212 atoms): 25 to 111 s each on one H100.", "PBEsol single point, with a search for lower electronic states, in the DFT code (212 atoms): 445 s on 16 vCPUs (AMD EPYC).", "RPBE single point, with a search for lower electronic states, in the DFT code, 3 runs (212 atoms): 25 to 110 s each on one H100.", "RPBE single point, with a search for lower electronic states, in the DFT code, 2 runs (212 atoms): 35 to 84 s each on one H200.", "r²SCAN relaxation, 2 runs (212 atoms): 991 to 1,210 s each on 16 vCPUs (AMD EPYC).", "r²SCAN relaxation, 20 runs (212 atoms): 31 to 61 s each on one H100.", "r²SCAN single point, with a search for lower electronic states, in the DFT code (212 atoms): 40 s on one H200.", "r²SCAN single point, with a search for lower electronic states, in the DFT code, 2 runs (212 atoms): 137 to 154 s each on one H100.", "PBEsol single point, with a search for lower electronic states, in the DFT code (212 atoms): 91 s on one H200."]}